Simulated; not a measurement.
{"title": "Diffusion of Ru through ZrN, by Zr vacancies", "series": ["Guests in ZrN, on the Zr site", "Ru in conducting nitrides, on a metal's site"], "method": "Plane-wave PAW DFT in our DFT code, in a neutral periodic cell of the ideal crystal, of fixed size, at 0 K, with no zero-point energy or spin–orbit coupling. The learned potential PET-OMat-S 1.0 proposed starting structures, and gives none of the values. r²SCAN relaxed them with quicker settings: a 2×2×2 k-mesh, a smearing of 0.2 eV, coarser grids, larger cores for a host's late metals, and plane waves that fade out around 390 eV. r²SCAN's energies are single points at those structures, on a 6×6×6 mesh (interpolated from a coarser one) with that cutoff at 510 eV and a search for lower electronic and magnetic states, and are extrapolated from a smearing of 0.1 eV to none. PBEsol, RPBE and optB86b-vdW gave single points on the coarse mesh, with spin only where r²SCAN has moments and with those structures stretched to each one's own lattice, and take r²SCAN's correction for the mesh. HSE06 did likewise at r²SCAN's lattice, for r²SCAN's lowest form and highest saddle alone, though a hybrid on so coarse a mesh is unreliable in a conductor.", "search": "The potential found 6 forms and tried 80 paths between them. r²SCAN then made 8 relaxations, screened the saddles that could matter by single points, and made 7 climbing-image elastic bands, from bent starts. No saddle's vibrations were calculated. The search allows one vacancy, within 5.9 Å of the guest, and at most one host atom on a wrong site, so it leaves out clusters of vacancies. This is diffusion through the perfect lattice, while in a real film grain boundaries are often much faster.", "definitions": "The migration barrier is the highest saddle of the lowest path found on which the guest can travel without end, over the defect's lowest form. The pair has to travel as a whole, so the vacancy must also get round the guest, or leave it and come back. A binding energy is positive where the two attract. The activation energies are the highest saddle over the lone guest on its site, with and without the cost of making the vacancy, and hold at low temperature while few guests are paired. But where a vacancy costs less than the binding energy, most guests on these sites are paired in equilibrium, so the one with equilibrium vacancies counts from the pair, and equals the migration barrier. Clusters aren't allowed for. A guest that prefers another sort of site has to pay that difference too. A removed host atom goes to a reservoir at either of two limits. Each is where the host meets that pure element (hexagonal close-packed Zr; N₂ gas) or, if that comes first, where the other element's vacancies cost nothing. Each method has its own limits, which are named as in r²SCAN. These are outer bounds, which ignore antisites, the host's other compounds and any that the guest would form. A relaxation volume is by how much the defect would swell a free crystal, and directions are on the conventional cell's three axes.", "known_errors": "Against measurements, the main method's activation energies with equilibrium vacancies, taken at a pure element's chemical potential or midway between the two and not at these records' narrower limits, were 51% off on average (2.25 eV, and at worst 101% too high, for Mo in MoSi₂) for 10 cases in TiC, ZrC, NbC, NiAl, MoSi₂, TiSi₂, CoSi₂ and TiN, and 9 were too high. That misses our mark for the values. The other functionals erred alike. The cell's size and the search's limits explain a part. The rest, which wasn't tested, is probably that real samples are off stoichiometry, and diffuse by clusters of defects or along boundaries. So diffusion in a real film may be many decades faster. The barrier wasn't checked apart from the other terms. In tests, a final mesh 1.6 times as dense moved 9 barriers by 0.01 eV on average (0.4% of their size, and 0.03 eV at most), and 21 vacancies' formation energies by 0.03 eV on average (1.4% of their size, and 0.13 eV at most). Cells of twice the size moved 14 barriers by 0.09 eV on average (3.0% of their size, and 0.39 eV at most), and 12 vacancies' formation energies by 0.07 eV on average (2.3% of their size, and 0.29 eV at most). VASP in our DFT code's place moved 7 barriers by 0.01 eV on average (0.3% of their size, and 0.02 eV at most), and 4 vacancies' formation energies by 0.01 eV on average (0.3% of their size, and 0.02 eV at most). The search can miss a lower path or form. Of 53 routes that a test searched again, twice as hard and with other potentials, 4 ended with a saddle or a resting form over 0.1 eV lower, and 2 with one that much higher, by up to 23% of the barrier. Binding energies are less sure in proportion. The denser mesh moved 7 of them by 0.03 eV on average (9% of their size, and 0.06 eV at most), and the larger cells moved 10 by 0.04 eV (10%, and 0.14 eV at most).", "doubts": ["Some of these results are doubtful; see the notes after them."], "host": {"name": "ZrN", "structure": "rock salt", "space_group": "Fm-3m (225)", "r²SCAN lattice constants, Å": [4.586, 4.586, 4.586], "r²SCAN bulk modulus, GPa": 262, "supercell": "128 sites, at least 12.97 Å from their images", "formation energy, eV per atom": {"r²SCAN": -1.94, "PBEsol": -1.94, "RPBE": -1.54, "optB86b-vdW": -1.95}, "r²SCAN mean Bader charges, e": {"Zr": 1.98, "N": -1.98}, "r²SCAN chemical potentials, in eV from the pure elements'": {"Zr-rich (where N vacancies cost nothing)": {"Zr": -0.4, "N": -3.48}, "N-rich (where Zr vacancies cost nothing)": {"Zr": -2.62, "N": -1.26}}}, "values": {"migration barrier, eV": {"r²SCAN": 2.7, "PBEsol": 2.99, "RPBE": 2.38, "optB86b-vdW": 2.87, "HSE06": 3.01}, "vacancy's formation energy, eV": {"against pure Zr": {"r²SCAN": 2.62, "PBEsol": 3.44, "RPBE": 2.42, "optB86b-vdW": 3.21}, "Zr-rich (where N vacancies cost nothing)": {"r²SCAN": 2.22, "PBEsol": 2.97, "RPBE": 1.97, "optB86b-vdW": 2.82}, "N-rich (where Zr vacancies cost nothing)": {"r²SCAN": 0.0, "PBEsol": 0.0, "RPBE": 0.0, "optB86b-vdW": 0.0}}, "activation energy with equilibrium vacancies, eV": {"Zr-rich (where N vacancies cost nothing)": {"r²SCAN": 4.75, "PBEsol": 5.57, "RPBE": 4.29, "optB86b-vdW": 5.36}, "N-rich (where Zr vacancies cost nothing)": {"r²SCAN": 2.7, "PBEsol": 2.99, "RPBE": 2.38, "optB86b-vdW": 2.87}}, "binding energy of the lowest pair, eV": {"r²SCAN": 0.17, "PBEsol": 0.39, "RPBE": 0.06, "optB86b-vdW": 0.32}, "activation energy at a fixed concentration of vacancies, eV": {"r²SCAN": 2.53, "PBEsol": 2.6, "RPBE": 2.32, "optB86b-vdW": 2.54}, "the path's highest hop that moves the guest": {"in which": "an atom of Zr moves 1.72 Å", "its top over the lowest pair, eV": {"r²SCAN": 2.7, "PBEsol": 2.99, "RPBE": 2.38, "optB86b-vdW": 2.87, "HSE06": 3.01}}, "directions": "That barrier is for travel in all three dimensions.", "agreement": "r²SCAN, PBEsol, RPBE and optB86b-vdW put the migration barrier from 2.38 to 2.99 eV, a spread of 23% of r²SCAN's value."}, "rates": {"about": "Each is log₁₀ of a rate in s⁻¹, as ν exp(−E/kT) with that functional's energy. ν is 6.4 THz, the frequency in a sine-shaped well of the limiting hop's r²SCAN height, length and mass. That leaves out the entropy and the number of equivalent hops, which can add two or more decades, and an error of 0.1 eV is 0.75 decades at 400 °C.", "one pair's passages over the highest saddle": {"100 °C": {"r²SCAN": -23.7, "PBEsol": -27.5, "RPBE": -19.4, "optB86b-vdW": -25.9}, "400 °C": {"r²SCAN": -7.4, "PBEsol": -9.6, "RPBE": -5.0, "optB86b-vdW": -8.6}, "800 °C": {"r²SCAN": 0.1, "PBEsol": -1.2, "RPBE": 1.6, "optB86b-vdW": -0.6}}}, "the lowest form, in r²SCAN": {"form": "The guest is on a site of Zr, 0.03 Å from its centre. Empty site: Zr (4.6 Å from the guest).", "guest's nearest atoms' distances, Å": {"N": [2.2, 2.28, 2.28, 2.28, 2.28, 2.29]}, "guest's Bader charge, e": 0.82, "guest's Bader volume, Å³": 13.6, "guest's moment, μB": 0.0, "relaxation volume, Å³": -7.2, "atoms around the guest (x y z from it, Å)": "N 2.20 0.00 0.00; N 0.04 -2.28 0.00; N 0.04 0.00 -2.28; N 0.04 0.00 2.28; N 0.04 2.28 0.00; N -2.29 0.00 0.00; Zr -2.24 0.00 -2.26; Zr -2.24 -2.26 0.00; Zr -2.24 2.27 0.00; Zr -2.24 0.00 2.27; Zr 0.03 2.27 -2.27; Zr 0.03 -2.27 2.27; Zr 0.03 -2.27 -2.27; Zr 0.03 2.27 2.27; Zr 2.36 0.00 -2.22; Zr 2.36 -2.23 0.00; Zr 2.36 2.23 0.00; Zr 2.36 0.00 2.23"}, "the highest saddle, in r²SCAN": {"on a hop in which": "an atom of Zr moves 1.72 Å", "that atom's nearest atoms' distances, Å": {"N": [1.99, 2.11, 2.11, 2.56]}, "guest's nearest atoms' distances, Å": {"N": [2.04, 2.05, 2.38, 2.56], "Zr": [2.6]}, "guest's Bader charge, e": 0.0, "guest's Bader volume, Å³": 15.9, "guest's moment, μB": 0.0, "relaxation volume, Å³": 3.5, "atoms around the guest (x y z from it, Å)": "N -0.54 1.96 -0.05; N 1.97 -0.57 -0.06; N -0.57 -0.70 2.21; N -0.56 -0.56 -2.43; Zr 1.84 1.83 -0.05; Zr -0.55 1.66 2.18; Zr 1.77 -0.51 2.19; Zr -0.49 1.73 -2.29; Zr 1.74 -0.49 -2.29; Zr -2.18 -1.86 0.59; N -0.46 -2.92 -0.02; N -3.09 -0.33 -0.29; Zr -2.77 1.76 -0.02; Zr 1.80 -2.81 -0.05; N 1.80 1.81 2.24; N 1.82 1.80 -2.35"}, "path": {"about": "Energies here are r²SCAN's with the quicker settings, over form A, which is the lowest with the final ones. These hops can be repeated without end, and each round advances the guest by 1.62 Å along [1 0 1] on average.", "forms": {"A": {"energy, eV": 0.0, "form": "The guest is on a site of Zr, 0.03 Å from its centre. Empty site: Zr (4.6 Å from the guest)."}, "B": {"energy, eV": 0.42, "form": "The guest is on a site of Zr, 0.09 Å from its centre. Empty site: Zr (3.2 Å from the guest)."}, "C": {"energy, eV": 0.47, "form": "The guest is on a site of Zr, 0.47 Å from its centre. Empty site: Zr (3.2 Å from the guest)."}, "D": {"energy, eV": 2.5, "form": "The guest lies off the sites, 0.8 Å from the nearest. Empty or shared sites: Zr (0.8 Å from the guest), Zr (3.9 Å from the guest), Zr (4.0 Å from the guest). An atom of Zr (2.7 Å from the guest) lies off the sites, 1.98 Å from an atom of N."}, "E": {"energy, eV": 0.5, "form": "The guest is on a site of Zr, 0.45 Å from its centre. Empty site: Zr (2.9 Å from the guest)."}}, "hops": [{"from": "B", "to": "C", "in which": "the guest moves 0.47 Å", "top, eV": 0.54}, {"from": "C", "to": "D", "in which": "an atom of Zr moves 1.72 Å", "top, eV": 2.77}, {"from": "D", "to": "C", "in which": "an atom of Zr moves 1.72 Å", "top, eV": 2.77}, {"from": "C", "to": "B", "in which": "the guest moves 0.47 Å", "top, eV": 0.54}, {"from": "B", "to": "E", "in which": "the guest moves 2.81 Å", "top, eV": 1.52}, {"from": "E", "to": "B", "in which": "the guest moves 0.39 Å", "top, eV": 0.54}]}, "notes_on_the_results": {"doubts": ["The search stopped with hops still untried that might give a lower path."]}, "run_times": ["r²SCAN relaxation of the perfect supercell, in our DFT code (128 atoms): 57 s on 16 vCPUs (AMD EPYC).", "r²SCAN single points at the full cutoff, on the fine mesh with a search for lower electronic states, and on the coarse mesh, in our DFT code, 7 runs (127 to 128 atoms): 622 to 1,172 s each on 16 vCPUs (AMD EPYC, Intel Xeon).", "single points in PBEsol, RPBE, optB86b-vdW, in our DFT code, 4 runs (127 to 128 atoms): 121 to 2,611 s each on 8 vCPUs (AMD EPYC).", "relaxations of a reference crystal or molecule in each functional, in our DFT code, 8 runs (2 atoms): 6 to 17 s each on 8 vCPUs (AMD EPYC).", "a search for forms and paths with the learned potential PET-OMat-S 1.0, which only proposes structures (127 atoms): 2,052 s on 8 vCPUs (AMD EPYC).", "a stretch of the search for the lowest path, which is many r²SCAN relaxations and elastic bands, in our DFT code, 5 runs (127 atoms): 1,679 to 4,708 s each on 16 vCPUs (AMD EPYC, Intel Xeon).", "single points in HSE06, in our DFT code (127 atoms): 64 s on one H200.", "a search for single sites' forms with the learned potential PET-OMat-S 1.0, which only proposes structures, 2 runs (127 to 128 atoms): 148 to 369 s each on 4 vCPUs (AMD EPYC).", "r²SCAN relaxations of one site, in our DFT code, 2 runs (127 to 128 atoms): 60 to 1,175 s each on 8 vCPUs (AMD EPYC)."]}